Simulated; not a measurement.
{"formula": "La5Y3S8", "space_group": "R-3m", "property": "band gap", "method": {"name": "HSE06, without phonons or spin–orbit coupling", "program": "dft", "known_error": "In our tests HSE06 closed several narrow gaps, of up to 0.3 eV, and an optical one of 0.75 eV. A zero can also be false where the real crystal has a lower symmetry."}, "notes": ["The calculation keeps the crystal's symmetry, so it could miss a gap that needs orbitals or charges to order, or atoms to pair."], "structure": {"cell": {"a": 8.108, "c": 20.089}, "sites": [["La", "3a", 0, 0, 0], ["La", "3b", 0, 0, 0.5], ["La", "9d", 0.5, 0, 0.5], ["Y", "9e", 0.5, 0, 0], ["S", "6c", 0, 0, 0.2571], ["S", "18h", 0.1616, 0.8384, 0.5884]], "relaxed_in": "r²SCAN", "starting_structure": "a calculated one from the Alexandria database"}, "values": {"band_gap_eV": 0.0}, "ground_state": {"method": "r²SCAN", "program": "dft", "energy_above_hull_meV_per_atom": 9, "band_gap_eV": 0.0, "magnetic_order": "none"}, "run_times": {"this_property": ["HSE06 single point with band energies (16 atoms, 50 k-points, bands at 9 k-points): 49 s on 16 vCPUs (AMD EPYC)."]}}